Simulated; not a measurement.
{"formula": "Ba3Tb2P4S16", "space_group": "Pbcn", "property": "relaxed structure and ground state", "method": {"name": "PBE", "program": "our DFT code", "in_general": "The crystal is relaxed with density functional theory in our DFT code, a plane-wave PAW code, using PBE, a GGA functional, with spin. DFT starts from a learned potential's guess (PET-MAD or PET-OMat) where that lies near the starting structure, and from the starting structure too where the guess goes far. A few collinear magnetic orders are tried wherever a moment survives, and the relaxation keeps the starting symmetry unless such an order lowers it. All this is at 0 K, for perfectly ordered crystals, without zero-point energy, spin–orbit coupling, a Hubbard U or long-range dispersion forces.", "caveats": ["Holding 4f in the core can leave false steps in formation energy against La and Lu, which keep it in the valence. We haven't measured them in PBE. A frozen 4f shell overstates the lanthanides' contraction. In our r²SCAN tests against measured cells, insulators' volumes were typically 2% too large with Pr or Nd and 1 to 2% too small with Dy to Tm, against 0.5% too large with Y, La or Lu.", "Our PAW files hold the 4f electrons of Tb in the core, as those of a trivalent ion, so its 4f moments and levels are left out unless a method treats that shell by name."]}, "notes": ["Tb is calculated as trivalent, with its 4f electrons held in the core, so their moment and levels are left out. Its PAW file is pslibrary's, regenerated by Quantum ESPRESSO 7.5's atomic code with an added f projector that was set by agreement with VASP.", "Holding 4f in the core can leave false steps in formation energy against La and Lu, which keep it in the valence. We haven't measured them in PBE. A frozen 4f shell overstates the lanthanides' contraction. In our r²SCAN tests against measured cells, insulators' volumes were typically 2% too large with Pr or Nd and 1 to 2% too small with Dy to Tm, against 0.5% too large with Y, La or Lu."], "structure": {"cell": {"a": 19.42, "b": 10.441, "c": 12.808}, "sites": [["Ba", "4c", 0, 0.1137, 0.25], ["Ba", "8d", 0.2267, 0.2087, 0.6031], ["Tb", "8d", 0.0732, 0.3734, 0.8871], ["P", "8d", 0.1027, 0.4955, 0.1399], ["P", "8d", 0.1311, 0.065, 0.9503], ["S", "8d", 0.0171, 0.3877, 0.0992], ["S", "8d", 0.0321, 0.1213, 0.9141], ["S", "8d", 0.0685, 0.3207, 0.6693], ["S", "8d", 0.1476, 0.0705, 0.1105], ["S", "8d", 0.1496, 0.1122, 0.3919], ["S", "8d", 0.152, 0.4345, 0.2692], ["S", "8d", 0.1673, 0.4941, 0.5141], ["S", "8d", 0.1914, 0.2106, 0.8855]], "relaxed_in": "PBE", "starting_structure": "a measured one from the Crystallography Open Database", "before_relaxation": {"space_group": "Pbcn", "cell": {"a": 19.113, "b": 10.261, "c": 12.616}, "sites": [["Ba", "4c", 0, 0.1196, 0.25], ["Ba", "8d", 0.2278, 0.2111, 0.6112], ["Tb", "8d", 0.0736, 0.3715, 0.887], ["P", "8d", 0.1027, 0.4954, 0.1397], ["P", "8d", 0.1312, 0.0609, 0.9514], ["S", "8d", 0.0163, 0.3868, 0.1001], ["S", "8d", 0.0316, 0.1175, 0.9142], ["S", "8d", 0.0695, 0.3189, 0.6675], ["S", "8d", 0.1469, 0.0689, 0.1127], ["S", "8d", 0.1503, 0.1181, 0.3945], ["S", "8d", 0.1528, 0.4327, 0.2698], ["S", "8d", 0.1684, 0.4938, 0.5139], ["S", "8d", 0.1929, 0.2058, 0.8854]]}}, "values": {"volume_Å3_per_atom": 25.97, "density_g_per_cm3": 3.5, "formation_energy_eV_per_atom": -1.196, "band_gap_eV": 2.36, "least_direct_gap_eV": 2.36, "magnetic_order_without_4f_moments": "none"}, "measured": ["The calculation began from the structure of COD 4000674 (Klawitter et al., Chemistry of Materials, 2005, doi:10.1021/cm051860n)."], "notes_on_the_results": {"notes": ["Relaxed Ba₃Tb₂P₄S₁₆: space group Pbcn, 100 atoms in the primitive cell, 25.97 Å³ per atom, 3.50 g/cm³", "Neighbours: Ba1 has 8 S at 3.29 to 3.47 Å [distorted BaS₈ cube]. Ba2 has 9 S at 3.25 to 3.68 Å. Tb has 8 S at 2.77 to 3.05 Å. P1 and P2 have 4 S at 2.02 to 2.09 Å. S1 and S3 have 1 P at 2.07 Å, 2 Tb at 2.84 to 3.05 Å and 1 Ba at 3.39 to 3.47 Å. S2 and S6 have 1 P at 2.02 to 2.06 Å, 1 Tb at 2.77 to 2.94 Å and 1 Ba at 3.29 to 3.51 Å. S4 has 1 P at 2.08 Å and 3 Ba (1 at 3.30, 1 at 3.36 and 1 at 3.41 Å). S5 has 1 P at 2.03 Å and 2 Ba at 3.25 and 3.43 Å. S7 and S8 have 1 P at 2.04 to 2.09 Å, 1 Tb at 2.81 to 2.86 Å and 2 Ba at 3.25 to 3.68 Å. The shortest Ba–P distance is 3.93 Å.", "Formation energy: −1.196 eV per atom, from bcc Ba (space group Im-3m), hcp Tb (space group P6_3/mmc), black P (space group Cmce; measured enthalpies usually start from red P or else from white P, which lies higher) and orthorhombic S₈ (space group Fddd).", "Magnetism: no moments survive from a start with parallel spins. Tb's 4f moment is left out, since its 4f electrons are held in the core.", "Band gap (PBE): 2.36 eV, direct, at a point near k = (0, 0, 0.17). The conduction bands are as low at a point near k = (0.01, 0.25, 0.26), to within 0.01 eV. Here k is in the reciprocal axes of the conventional cell."]}, "run_times": {"this_calculation": ["The learned potential PET-OMat, first guess at the structure, which DFT may not use (100 atoms): 12 s on 4 vCPUs (Intel Xeon).", "Our DFT code, PBE single point, 2 runs (100 atoms): 52 s (18 k-points) and 2.5 min (4 k-points, spin-polarised) on 16 vCPUs.", "Our DFT code, PBE relaxation (100 atoms, 4 k-points, 6 steps): 2.2 min on 16 vCPUs (AMD EPYC).", "Our DFT code, PBE single point with band energies, 3 runs (100 atoms, 4 k-points): from 2.4 min (bands at 20 k-points) to 8.7 min (bands at 36 k-points) on 16 vCPUs, summing to 14 min.", "Together these used 5.2 vCPU-hours."]}}